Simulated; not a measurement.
{"formula": "MgIr2Ga", "space_group": "P4/mmm", "property": "electric field gradients and quadrupole couplings", "method": {"name": "r²SCAN", "program": "dft", "known_error": "These runs use's own PAW data, which differ from the ground state's."}, "notes": ["The gradients are for atoms at rest. Vzz is the tensor's principal value of largest size. A coupling is the size of eQVzz/h, for the isotope's tabulated quadrupole moment Q (Stone, IAEA, INDC(NDS)-0833, 2021).", "Spin–orbit coupling is left out, which can move the gradients at and beside Ir. In our tests it moved some heavy elements' by next to nothing, and Bi's in Bi₂Se₃ by over half."], "caution": "Some of these results are doubtful; see the notes after them.", "values": {"sites": {"Mg": {"Vzz_1e21_V_per_m2": 0.49, "asymmetry": 0.0, "isotope": "25Mg", "quadrupole_coupling_size_MHz": 2.38, "highest_NQR_line_MHz": 0.714}, "Ir": {"Vzz_1e21_V_per_m2": -1.16, "asymmetry": 0.0, "Vzz_axis": "along c (towards a neighbouring Ir)", "isotope": "191Ir", "quadrupole_coupling_size_MHz": 22.9, "highest_NQR_line_MHz": 11.4}, "Ga": {"Vzz_1e21_V_per_m2": -1.71, "asymmetry": 0.0, "isotope": "69Ga", "quadrupole_coupling_size_MHz": 7.08, "highest_NQR_line_MHz": 3.54}}}, "structure": {"cell": {"a": 3.046, "c": 6.124}, "sites": [["Mg", "1a", 0, 0, 0], ["Ir", "2h", 0.5, 0.5, 0.2636], ["Ga", "1b", 0, 0, 0.5]], "relaxed_in": "r²SCAN", "starting_structure": "a calculated one from the Open Quantum Materials Database"}, "ground_state": {"method": "r²SCAN", "program": "dft", "energy_above_hull_meV_per_atom": 8, "magnetic_order": "none"}, "notes_on_the_results": {"notes": ["At Ir, a coarser mesh of k-points changes the gradient by 9%.", "By Löwdin's projections in the DFT code, Ir's d orbitals hold 8.33 electrons, and dxy + dx²−y² − (dxz + dyz)/2 − dz² is −0.05, with z along the axis of Vzz. These counts move charge from anions to cations, so they compare only between sites with like neighbours, and to about 0.03 electron. A positive imbalance makes Vzz more positive, but uneven p orbitals, which aren't counted, often outweigh it.", "The gradient at Ir is less sure than the known error says.", "At Mg and Ga, a coarser mesh of k-points may change the gradient by up to a quarter, or by 0.04 × 10²¹ V/m² where it is small.", "The remaining notes are on the crystal's structure and ground state.", "The crystal lies 8 meV per atom above another structure of this formula, one from the Materials Project in space group Fm-3m."]}, "run_times": {"this_property": ["r²SCAN single point with electric field gradients (4 atoms, 17,496 k-points): 1.7 min on 4 vCPUs (Intel Xeon).", "r²SCAN single point with electric field gradients on a coarser k-mesh as a check (4 atoms, 7,056 k-points): 45 s on 4 vCPUs (Intel Xeon).", "r²SCAN single point (4 atoms, 3,584 k-points): 25 s on 4 vCPUs (Intel Xeon).", "Together these used 11 vCPU-minutes."]}}